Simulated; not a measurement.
{"formula": "LuWO4Cl", "space_group": "P-1", "property": "Seebeck coefficient against doping and temperature", "of": {"carriers": "electrons"}, "method": {"name": "Boltzmann equation at a constant relaxation time, on HSE06's bands with spin–orbit coupling, as our own script fitted them to its levels and r²SCAN's", "program": "The DFT code and BoltzTraP2 26.3.1", "known_error": "In our only tests with gaps over 1 eV in r²SCAN, on three oxides and TiCoSb, whose gaps reach 2.2 eV, it fell short of all 14 measured coefficients, typically by a third."}, "notes": ["BoltzTraP2 interpolated the bands from 360 k-points that symmetry leaves distinct, and misses further points near the edges by about 1 meV.", "Each mass is that of one parabolic band with as many electrons and the same conductivity or Seebeck coefficient.", "The values without an axis are for grains of all orientations side by side. In so low a symmetry the axes are the conductivity's principal ones, which are found anew at each doping and temperature.", "While one sign of carrier conducts, the coefficient depends on how the relaxation time changes with energy, and not on its length. The second set of values has scattering in proportion to the density of states, which in doped crystals missed measurements by more, nearly always falling short, and sometimes had the wrong sign.", "The highest power factor is sought among the dopings of 10¹⁷ to 10²¹ per cm³ that give the coefficient the carriers' own sign, and leave the Fermi level within 0.5 eV of the gap.", "Doping only moves the Fermi level in the static crystal's bands, which is crude at 10²¹ per cm³. Phonon drag and polarons are left out, and whether the crystal can be so doped or so heated isn't calculated.", "The remaining notes are on the crystal's structure and ground state.", "In a wide-gap oxide of Ti, V, Nb, Ta, Mo or W, the gap in r²SCAN is typically 0 to 15% below the measured edge of absorption, by our tests."], "values": {"net_doping_per_cm3": [1e+18, 1e+19, 1e+20, 1e+21], "seebeck_coefficient_microvolt_per_K": {"300 K": [-559, -362, -176, -59], "600 K": [-659, -461, -268, -111], "900 K": [-723, -525, -330, -152]}, "seebeck_coefficient_with_scattering_by_density_of_states_microvolt_per_K": {"300 K": [-504, -308, -128, 17], "600 K": [-590, -392, -198, -25], "900 K": [-647, -449, -253, -69]}, "seebeck_coefficient_by_axis_microvolt_per_K": {"best conducting": {"300 K": [-559, -362, -175, -52], "600 K": [-655, -457, -264, -108], "900 K": [-720, -522, -326, -151]}, "second": {"300 K": [-560, -363, -178, -64], "600 K": [-663, -465, -272, -112], "900 K": [-725, -527, -331, -152]}, "third": {"300 K": [-556, -359, -173, -64], "600 K": [-662, -464, -272, -114], "900 K": [-728, -530, -334, -156]}}, "conductivity_over_relaxation_time_1e18_per_ohm_m_s": {"300 K": [0.017, 0.17, 1.7, 12], "600 K": [0.014, 0.14, 1.3, 9.6], "900 K": [0.0098, 0.098, 0.95, 7.5]}, "conductivity_over_relaxation_time_by_axis_1e18_per_ohm_m_s": {"best conducting": {"300 K": [0.024, 0.24, 2.4, 16], "600 K": [0.019, 0.19, 1.8, 13], "900 K": [0.013, 0.13, 1.3, 10]}, "second": {"300 K": [0.016, 0.16, 1.6, 12], "600 K": [0.013, 0.13, 1.3, 9.7], "900 K": [0.0097, 0.096, 0.94, 7.5]}, "third": {"300 K": [0.011, 0.11, 1.0, 7.6], "600 K": [0.0087, 0.086, 0.83, 6.2], "900 K": [0.0064, 0.063, 0.62, 4.9]}}, "fermi_level_above_the_conduction_band_bottom_eV": {"300 K": [-0.1, -0.04, 0.03, 0.17], "600 K": [-0.27, -0.15, -0.02, 0.14], "900 K": [-0.47, -0.29, -0.11, 0.09]}, "conductivity_mass_in_electron_masses": {"300 K": [1.7, 1.7, 1.7, 2.4], "600 K": [2.1, 2.1, 2.1, 2.9], "900 K": [2.9, 2.9, 3.0, 3.7]}, "seebeck_mass_in_electron_masses": {"300 K": [1.7, 1.7, 1.7, 2.0], "600 K": [1.8, 1.8, 1.8, 2.0], "900 K": [2.0, 2.0, 2.0, 2.1]}, "highest_power_factor_over_relaxation_time_1e10_W_per_m_K2_s": {"300 K": 5.3, "600 K": 13, "900 K": 18}, "doping_at_that_power_factor_per_cm3": {"300 K": 2e+20, "600 K": 5e+20, "900 K": 7e+20}, "seebeck_coefficient_at_that_power_factor_microvolt_per_K": {"300 K": -138, "600 K": -153, "900 K": -174}, "gap_of_these_bands_eV": 4.77}, "structure": {"cell": {"a": 5.891, "b": 6.51, "c": 6.862, "alpha": 73.56, "beta": 76.96, "gamma": 70.64}, "sites": [["Lu", "2i", 0.2422, 0.2008, 0.3679], ["W", "2i", 0.3814, 0.3561, 0.7644], ["O", "2i", 0.0909, 0.5218, 0.701], ["O", "2i", 0.3594, 0.252, 0.0319], ["O", "2i", 0.4182, 0.4749, 0.3116], ["O", "2i", 0.4746, 0.1294, 0.6313], ["Cl", "2i", -0.0015, 0.0329, 0.7293]], "relaxed_in": "r²SCAN", "starting_structure": "a calculated one from the Materials Project"}, "ground_state": {"method": "r²SCAN", "program": "dft", "energy_above_hull_meV_per_atom": 0, "magnetic_order": "none"}, "notes_on_the_results": {"notes": ["The bands are r²SCAN's, corrected by a fit to HSE06's own levels at 40 k-points. Near the edges the fit misses a point that is left out of it by about 2 meV, on average.", "The bands have a gap of 4.77 eV, against a gap of 3.84 eV in r²SCAN with spin–orbit coupling.", "Within 0.3 eV of their bottom, the conduction bands have minima at the zone-boundary point k = (0, 0, 0.5) (one valley), at a point near k = (0.32, −0.13, 0.15) (2 valleys, 0.20 eV higher) and at the zone-boundary point k = (0.5, 0, 0.5) (one valley, 0.30 eV higher). Here k is in the reciprocal axes of the conventional cell. Valleys with a barrier of under 15 meV between them count as one."]}, "run_times": {"this_property": ["r²SCAN+SOC single point with band energies, 5 runs (14 atoms, 48 k-points): from 26 s (bands at 10 k-points) to 95 s (bands at 98 k-points) on 16 vCPUs (Intel Xeon), summing to 5.6 min.", "Gaussian-process model of a hybrid's correction to the bands, 3 runs: 1 s each on 4 vCPUs (AMD EPYC), summing to 3 s.", "HSE06+SOC single point with band energies, 2 runs (14 atoms, 18 k-points, light settings): 3.6 min (bands at 18 k-points) and 3.9 min (bands at 12 k-points) on 16 vCPUs (Intel Xeon).", "BoltzTraP2, band interpolation and Boltzmann transport (14 atoms, 10 bands, 360 irreducible k-points): 3 s on 4 vCPUs (AMD EPYC).", "BoltzTraP2, band interpolation and search for valleys (14 atoms, 10 bands, 360 irreducible k-points): 1 s on 4 vCPUs (AMD EPYC).", "Together these used 3.5 vCPU-hours."]}}